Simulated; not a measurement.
{"material": "amorphous SiO₂/largely crystalline HfO₂ with an oxide layer of 75% Ta and 25% Pr", "family": "dipole layers between amorphous silica and largely crystalline hafnia", "design": {"dopant": "Pr", "codopant": "Ta", "share": 75}, "added_cations_1e14_per_cm2": {"Pr": 1.81, "Ta": 5.44}, "method": "Learned potentials made this structure. NEP89 quenched the two films, and PET-MAD relaxed them, and then, with every mass set to 25 u, melted the middle of the stack at 5000 K, held it at 3200 K for 4.5 ps, cooled it to 1400 K in 9 ps and then to 100 K, and relaxed it. r²SCAN in our DFT code at 500 eV (PAW, Γ point, dipole correction) then relaxed it for up to 12 steps, towards 0.12 eV/Å. Atoms tagged 0 stayed where the potentials put them, and those tagged 2 moved as one body. The undoped stacks' and crystalline oxides' values were calculated beforehand in our DFT code, with the same PAW files. A threshold shift is the vacuum step of a blank, which is the same stack with a layer of HfO₂, less this stack's. The learned potential is poor for open 4f shells, so it melted La in place of Pr, and only the DFT relaxation tells the two apart. There Pr is trivalent, with its 4f electrons held in the core, so their levels are left out of the gap.", "check_against_measurements": "This method missed its check: for six elements, differences between mean shifts were 0.32 V off, where 0.25 was allowed and predicting no change gives 0.44. That supports a large change's direction, and not its size. The other quantities are unchecked. No measured shift was compared for Pr.", "limits": "There is no silicon channel, gate metal or fixed charge, and the layer was put at the interface by hand. The potentials have no explicit long-range electrostatics. PET-MAD's energies favour large dipoles more than r²SCAN's do, so it probably exaggerates differences between layers. The slab's free faces can set its gap. The melt's height is fixed by an assumed volume for each oxide, which the added thickness mostly repeats.", "note": "This is one small glass. Its step scatters from glass to glass by 0.6 to 1.2 V, depending on the layer, so only the mean of many is a prediction. A state's shares are as our DFT code divides it among the atoms, and another division would give other shares.", "caution": "Some of these results are doubtful; see the notes after them.", "zero_of_the_shifts": "The blank only adds HfO₂ to HfO₂, which should shift nothing, yet its vacuum step lies 0.26 ± 0.05 V from that of the stack with no layer, for an unknown cause. So the zero of these shifts is unsure by about that much, and those from the blank were mostly more negative than the measured ones. This layer's mean shift is negative from the blank and positive from the stack with no layer, so the calculation doesn't show which way it moves a threshold.", "threshold_shift_of_all_cells_V": {"mean": -0.26, "standard_error": 0.074, "cells": 127, "mean_from_the_stack_with_no_layer": 0.009}, "r2SCAN": {"vacuum_step_hafnia_less_silica_eV": 1.71, "slab_gap_eV": 2.061, "highest_filled_state_shares": {"O": 0.95, "Si": 0.0, "Hf": 0.05, "Pr": 0.0, "Ta": 0.0}, "lowest_empty_state_shares": {"O": 0.6, "Si": 0.37, "Hf": 0.0, "Pr": 0.02, "Ta": 0.01}, "threshold_shift_V": -2.939, "largest_force_left_eV_per_angstrom": 0.065, "dopants": {"Pr": {"effective_coordination_number": 4.92, "oxygen_bond_angstrom": 2.392, "share_of_its_oxygens_on_Si": 0.36, "share_of_its_oxygens_on_Hf": 0.45}, "Ta": {"effective_coordination_number": 4.94, "oxygen_bond_angstrom": 1.932, "share_of_its_oxygens_on_Si": 0.25, "share_of_its_oxygens_on_Hf": 0.61}}, "Si_O_Si_bridges": 42, "oxygens_on_one_Si": 11, "O_O_bonds": 0}, "structure_from_the_learned_potentials": {"cell_angstrom": [10.5, 10.5, 30.0], "elements": "O Si O O Si Si O O O O O Si O Si O Si O O Si O O O O Si Si O Si O Si O Si O O O Si Si O O Si O O O Si O Si O Si Si Si O O O Si Si O O O Si O O O O O O O Si O O O O O O O O O Hf Hf O O O O O O O O Hf O O O O O O O Hf O O O O O O Hf Hf O O O O Hf O Hf Hf O O O Hf Hf O O O O Hf O O O Hf O Hf O O O Hf Hf Hf O Hf O Hf O Hf Hf Hf Hf O O Hf O O O O O O O Pr O Pr Ta Ta O Ta O Ta O O O O O Ta O O Ta O", "tags": "10000011001001100010110110111100101010111001000100110000111000100000101021221112222212211222121221111221111112211112122111212222222222111122111111111111111111111111111111", "positions_angstrom": [[8.619, 9.411, 9.83], [5.124, 1.172, 6.399], [5.323, 3.706, 8.737], [8.865, 1.651, 6.102], [7.66, 2.62, 6.62], [10.136, 1.412, 7.072], [9.424, 4.012, 15.563], [3.879, 0.436, 10.602], [8.237, 4.099, 6.368], [4.528, 6.225, 8.743], [2.248, 8.84, 12.735], [8.641, 9.618, 8.228], [7.549, 8.554, 5.377], [5.013, 3.089, 13.532], [2.524, 5.942, 11.86], [0.167, 6.698, 8.763], [8.772, 8.165, 7.526], [3.753, 8.69, 9.204], [2.968, 10.055, 9.578], [9.89, 0.076, 7.95], [9.179, 6.682, 15.982], [4.851, 1.588, 12.813], [0.75, 8.021, 7.966], [9.205, 8.37, 10.928], [1.155, 9.762, 11.924], [2.434, 0.303, 8.262], [6.324, 8.372, 11.47], [7.871, 7.878, 11.768], [2.909, 4.348, 11.599], [3.22, 4.246, 10.033], [5.025, 7.752, 8.787], [9.002, 6.321, 5.558], [6.122, 1.77, 10.461], [10.246, 2.674, 8.1], [0.582, 2.202, 12.137], [6.013, 2.256, 8.934], [10.048, 2.71, 13.267], [3.163, 4.462, 7.339], [9.773, 2.963, 9.639], [1.692, 3.353, 11.888], [6.08, 9.952, 11.734], [3.552, 1.296, 6.018], [1.809, 5.321, 7.037], [4.199, 4.106, 12.512], [9.44, 5.14, 6.586], [1.423, 5.681, 8.59], [2.34, 0.419, 6.653], [9.262, 5.244, 16.722], [8.935, 7.883, 5.918], [7.305, 10.165, 7.504], [1.621, 9.679, 10.388], [7.61, 5.063, 17.087], [4.047, 4.688, 8.731], [1.264, 8.144, 6.417], [5.156, 1.198, 8.036], [0.493, 4.634, 6.317], [6.146, 7.962, 9.915], [5.224, 0.814, 11.446], [10.449, 1.893, 10.627], [9.471, 5.82, 8.064], [0.996, 1.225, 6.247], [10.416, 8.448, 5.514], [10.18, 9.098, 12.0], [2.024, 6.709, 6.171], [6.22, 2.295, 5.908], [6.49, 9.203, 6.456], [7.465, 2.416, 8.225], [5.609, 8.139, 7.311], [10.079, 7.185, 10.207], [2.268, 9.375, 6.13], [9.031, 4.102, 10.356], [5.518, 10.246, 5.721], [4.518, 4.913, 24.573], [0.372, 4.828, 20.914], [7.002, 10.162, 22.806], [8.477, 3.162, 24.192], [9.688, 6.713, 20.429], [2.928, 3.027, 18.578], [5.486, 9.842, 18.983], [1.753, 3.159, 22.807], [4.52, 8.411, 24.57], [7.0, 3.163, 22.81], [9.725, 3.171, 22.605], [4.521, 1.412, 24.57], [0.544, 10.295, 18.866], [5.888, 4.913, 23.1], [4.478, 10.164, 22.613], [5.734, 6.603, 19.088], [5.098, 6.288, 16.338], [1.753, 6.659, 22.809], [2.078, 1.407, 24.62], [9.772, 1.414, 24.559], [7.198, 8.244, 17.017], [0.639, 4.909, 23.092], [10.026, 8.171, 18.819], [7.332, 8.413, 24.621], [2.077, 4.907, 24.622], [3.163, 4.953, 20.29], [3.067, 10.312, 18.686], [5.67, 1.356, 20.826], [1.515, 4.694, 18.997], [0.642, 8.408, 23.089], [4.474, 6.664, 22.614], [5.614, 4.882, 20.975], [0.445, 8.538, 20.996], [0.433, 1.299, 20.974], [6.952, 1.45, 19.145], [5.65, 3.211, 18.971], [7.008, 8.306, 19.327], [0.643, 1.408, 23.089], [7.333, 1.411, 24.62], [3.516, 1.339, 16.525], [8.374, 4.857, 20.805], [9.538, 10.07, 20.425], [4.287, 3.212, 20.394], [2.078, 8.41, 24.62], [1.102, 2.349, 16.921], [7.002, 6.662, 22.81], [1.755, 10.16, 22.804], [3.255, 7.102, 16.662], [8.328, 8.428, 20.85], [5.597, 8.401, 20.973], [9.771, 4.914, 24.566], [9.455, 3.111, 20.549], [9.773, 8.41, 24.561], [8.478, 6.66, 24.193], [4.473, 3.167, 22.615], [9.725, 6.663, 22.604], [7.331, 4.912, 24.623], [3.223, 3.158, 24.199], [8.479, 10.16, 24.19], [5.89, 1.411, 23.098], [9.728, 10.163, 22.604], [3.225, 10.158, 24.196], [2.993, 8.53, 20.641], [6.996, 4.875, 19.362], [2.584, 4.995, 16.925], [4.25, 6.729, 20.43], [3.225, 6.658, 24.199], [5.891, 8.412, 23.098], [4.222, 10.148, 20.554], [8.15, 6.596, 19.089], [1.163, 6.629, 19.551], [1.66, 1.436, 19.284], [8.122, 10.126, 18.81], [3.32, 7.305, 18.613], [8.127, 3.099, 18.929], [9.921, 0.741, 15.48], [3.094, 6.825, 14.518], [10.328, 5.122, 17.862], [5.139, 7.614, 12.331], [9.558, 9.082, 16.875], [4.286, 8.921, 16.293], [8.297, 4.68, 13.257], [0.068, 2.422, 15.349], [2.908, 3.139, 16.304], [6.577, 3.462, 13.452], [3.324, 7.32, 12.845], [1.199, 0.749, 12.538], [4.556, 10.455, 17.3], [8.396, 1.311, 20.68], [0.422, 3.014, 19.192], [1.818, 2.991, 14.703], [6.141, 0.947, 17.229], [3.127, 1.46, 20.684], [6.888, 6.609, 16.125], [7.119, 6.306, 14.298], [1.533, 8.243, 17.113], [1.576, 8.433, 19.098], [4.384, 3.305, 15.008]]}, "structure_after_r2SCAN": {"cell_angstrom": [10.5, 10.5, 30.0], "elements": "O Si O O Si Si O O O O O Si O Si O Si O O Si O O O O Si Si O Si O Si O Si O O O Si Si O O Si O O O Si O Si O Si Si Si O O O Si Si O O O Si O O O O O O O Si O O O O O O O O O Hf Hf O O O O O O O O Hf O O O O O O O Hf O O O O O O Hf Hf O O O O Hf O Hf Hf O O O Hf Hf O O O O Hf O O O Hf O Hf O O O Hf Hf Hf O Hf O Hf O Hf Hf Hf Hf O O Hf O O O O O O O Pr O Pr Ta Ta O Ta O Ta O O O O O Ta O O Ta O", "tags": "10000011001001100010110110111100101010111001000100110000111000100000101021221112222212211222121221111221111112211112122111212222222222111122111111111111111111111111111111", "positions_angstrom": [[8.652, 9.422, 9.823], [5.124, 1.172, 6.399], [5.323, 3.706, 8.737], [8.865, 1.651, 6.102], [7.66, 2.62, 6.62], [10.136, 1.412, 7.072], [9.778, 3.574, 15.393], [3.866, 0.434, 10.546], [8.237, 4.099, 6.368], [4.528, 6.225, 8.743], [2.252, 8.615, 12.73], [8.641, 9.618, 8.228], [7.549, 8.554, 5.377], [5.176, 2.97, 13.402], [2.605, 5.853, 11.731], [0.167, 6.698, 8.763], [8.772, 8.165, 7.526], [3.753, 8.69, 9.204], [2.951, 10.031, 9.574], [9.89, 0.076, 7.95], [9.606, 6.225, 15.806], [4.832, 1.483, 12.747], [0.75, 8.021, 7.966], [9.224, 8.379, 10.937], [1.247, 9.6, 11.919], [2.434, 0.303, 8.262], [6.347, 8.308, 11.453], [7.898, 7.9, 11.748], [3.003, 4.262, 11.564], [3.203, 4.142, 9.971], [5.025, 7.752, 8.787], [9.002, 6.321, 5.558], [6.138, 1.716, 10.428], [10.246, 2.674, 8.1], [0.822, 2.009, 12.101], [6.013, 2.256, 8.934], [10.19, 2.322, 13.168], [3.163, 4.462, 7.339], [9.981, 2.88, 9.693], [1.788, 3.283, 11.894], [6.063, 9.885, 11.656], [3.552, 1.296, 6.018], [1.809, 5.321, 7.037], [4.327, 4.027, 12.42], [9.44, 5.14, 6.586], [1.423, 5.681, 8.59], [2.34, 0.419, 6.653], [9.638, 4.792, 16.557], [8.935, 7.883, 5.918], [7.305, 10.165, 7.504], [1.636, 9.536, 10.355], [7.968, 4.614, 16.84], [4.047, 4.688, 8.731], [1.264, 8.144, 6.417], [5.156, 1.198, 8.036], [0.493, 4.634, 6.317], [6.175, 7.923, 9.881], [5.225, 0.747, 11.393], [10.727, 1.762, 10.542], [9.471, 5.82, 8.064], [0.996, 1.225, 6.247], [10.416, 8.448, 5.514], [10.215, 9.082, 12.005], [2.024, 6.709, 6.171], [6.22, 2.295, 5.908], [6.49, 9.203, 6.456], [7.465, 2.416, 8.225], [5.609, 8.139, 7.311], [10.083, 7.186, 10.196], [2.268, 9.375, 6.13], [9.256, 3.987, 10.478], [5.518, 10.246, 5.721], [5.006, 4.378, 24.31], [0.823, 4.328, 20.663], [7.49, 9.627, 22.542], [8.965, 2.627, 23.929], [10.123, 6.185, 20.177], [3.357, 2.52, 18.26], [5.926, 9.313, 18.698], [2.241, 2.624, 22.543], [5.008, 7.876, 24.306], [7.488, 2.628, 22.546], [10.213, 2.636, 22.342], [5.009, 0.877, 24.307], [0.99, 9.78, 18.587], [6.376, 4.378, 22.837], [4.966, 9.629, 22.35], [6.166, 6.078, 18.785], [5.471, 5.867, 15.975], [2.241, 6.124, 22.546], [2.566, 0.872, 24.357], [10.26, 0.879, 24.295], [7.606, 7.819, 16.761], [1.127, 4.374, 22.828], [10.461, 7.667, 18.629], [7.82, 7.878, 24.358], [2.565, 4.372, 24.358], [3.634, 4.426, 20.013], [3.53, 9.838, 18.411], [6.14, 0.819, 20.55], [1.95, 4.205, 18.792], [1.13, 7.873, 22.826], [4.962, 6.129, 22.351], [6.077, 4.37, 20.704], [0.933, 8.04, 20.735], [0.899, 0.733, 20.711], [7.417, 0.931, 18.876], [6.098, 2.683, 18.724], [7.457, 7.799, 19.089], [1.131, 0.873, 22.825], [7.821, 0.876, 24.356], [3.973, 0.883, 16.226], [8.823, 4.34, 20.525], [9.997, 9.542, 20.179], [4.765, 2.697, 20.173], [2.566, 7.875, 24.357], [1.439, 1.808, 16.784], [7.49, 6.127, 22.547], [2.243, 9.625, 22.54], [3.639, 6.609, 16.478], [8.78, 7.908, 20.605], [6.06, 7.87, 20.694], [10.259, 4.38, 24.302], [9.894, 2.6, 20.301], [10.261, 7.876, 24.298], [8.966, 6.125, 23.93], [4.961, 2.632, 22.352], [10.213, 6.128, 22.341], [7.819, 4.377, 24.36], [3.711, 2.623, 23.936], [8.967, 9.626, 23.927], [6.378, 0.876, 22.835], [10.216, 9.628, 22.341], [3.713, 9.623, 23.933], [3.454, 8.039, 20.399], [7.438, 4.359, 19.094], [2.931, 4.544, 16.74], [4.726, 6.209, 20.185], [3.713, 6.123, 23.936], [6.379, 7.878, 22.835], [4.693, 9.643, 20.299], [8.585, 6.095, 18.826], [1.609, 6.123, 19.304], [2.1, 0.905, 19.053], [8.585, 9.598, 18.536], [3.771, 6.826, 18.392], [8.588, 2.58, 18.637], [10.281, 0.219, 15.271], [3.146, 6.432, 14.391], [10.685, 4.599, 17.706], [5.216, 7.501, 12.304], [10.009, 8.582, 16.671], [4.651, 8.459, 15.977], [8.636, 4.238, 13.181], [0.384, 1.926, 15.256], [3.246, 2.643, 16.183], [6.733, 3.217, 13.175], [3.405, 7.146, 12.819], [1.5, 0.588, 12.451], [4.99, 9.954, 17.024], [8.853, 0.794, 20.399], [0.906, 2.507, 19.011], [2.085, 2.46, 14.544], [6.58, 0.433, 16.947], [3.597, 0.962, 20.414], [7.271, 6.198, 15.906], [7.574, 6.022, 14.078], [1.94, 7.754, 16.887], [2.019, 7.928, 18.896], [4.646, 3.123, 14.9]]}, "notes_on_the_results": {"known_limit": "Where our DFT code holds a lanthanide's 4f shell in the core, it uses pslibrary's PAW files with an added f projector. That projector was set by agreement with VASP, so a repeat in VASP isn't wholly independent. "}, "run_times": ["melt and quench of 2 cells with the learned potential PET-MAD, 64 runs (170 atoms): 3,091 to 5,997 s each on 4 vCPUs (AMD EPYC, Intel Xeon).", "r²SCAN relaxation in our DFT code, 128 runs (170 atoms): 136 to 836 s each on 16 vCPUs (AMD EPYC, Intel Xeon).", "HSE06 single point in our DFT code, 4 runs (170 atoms): 491 to 578 s each on 16 vCPUs (AMD EPYC)."]}